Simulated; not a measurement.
{"series": "The ions of MoBrX, in the gas", "what_changes": "the ligand X", "about": "These values are gathered from the members' own records, and the series may have further members that aren't given here. A pair of members is compared in the methods that have both. The methods disagree on it if two put it in opposite orders, each by more than any stated margin, and it's otherwise too close to tell if one is within that margin. Signs are counted likewise. A percentage is null where the mean size is within the margin. Agreement between methods doesn't show that they're right.", "quantities": [{"quantity": "the vertical ionisation energy, in eV", "methods_and_checks": ["Single points in PySCF, in a triple-zeta basis with diffuse functions (quadruple zeta for CCSD(T)), on ωB97X-D3(BJ) structures, with a shared spin–orbit shift and, unless the value is vertical, zero-point energy. A member may never have been made. The check that follows covers only the members that are marked as within it. On 24 measured vertical ionisation energies of transition metals' compounds (d⁰ and d¹⁰ halides and oxides, metallocenes and two carbonyls), ωB97M-V is off by a mean of 0.22 eV (2.3%), which passes the limit of 5% that was set beforehand, as do its trends."], "members": [{"member": "MoCpBr (X = Cp)", "ωB97M-V": 6.78, "PBE0-D3(BJ)": 6.63, "r²SCAN-D4": 6.61, "B2GP-PLYP-D3(BJ)": 6.74, "CCSD(T)": 6.77}, {"member": "MoClBr (X = Cl)", "ωB97M-V": 8.8, "PBE0-D3(BJ)": 8.69, "r²SCAN-D4": 8.53, "B2GP-PLYP-D3(BJ)": 8.59, "CCSD(T)": 8.65}, {"member": "MoBr2 (X = Br)", "ωB97M-V": 8.71, "PBE0-D3(BJ)": 8.57, "r²SCAN-D4": 8.4, "B2GP-PLYP-D3(BJ)": 8.45, "CCSD(T)": 8.53}], "agreement": {"margin": 0.05, "all methods": {"on_each_member's_sign": {"agree": 3, "disagree": 0}, "on_each_pair's_order": {"agree": 3, "disagree": 0}}, "PBE0-D3(BJ) against ωB97M-V": {"on_each_member's_sign": {"agree": 3, "disagree": 0}, "on_each_pair's_order": {"agree": 3, "disagree": 0}, "mean_difference": -0.133, "mean_absolute_difference_as_percent_of_the_mean_size": 1.6, "mean_absolute_difference_in_changes_between_members_as_percent_of_their_mean_size": 2.0}, "r²SCAN-D4 against ωB97M-V": {"on_each_member's_sign": {"agree": 3, "disagree": 0}, "on_each_pair's_order": {"agree": 3, "disagree": 0}, "mean_difference": -0.25, "mean_absolute_difference_as_percent_of_the_mean_size": 3.1, "mean_absolute_difference_in_changes_between_members_as_percent_of_their_mean_size": 6.9}, "B2GP-PLYP-D3(BJ) against ωB97M-V": {"on_each_member's_sign": {"agree": 3, "disagree": 0}, "on_each_pair's_order": {"agree": 3, "disagree": 0}, "mean_difference": -0.17, "mean_absolute_difference_as_percent_of_the_mean_size": 2.1, "mean_absolute_difference_in_changes_between_members_as_percent_of_their_mean_size": 10.9}, "CCSD(T) against ωB97M-V": {"on_each_member's_sign": {"agree": 3, "disagree": 0}, "on_each_pair's_order": {"agree": 3, "disagree": 0}, "mean_difference": -0.113, "mean_absolute_difference_as_percent_of_the_mean_size": 1.4, "mean_absolute_difference_in_changes_between_members_as_percent_of_their_mean_size": 8.4}}}, {"quantity": "the adiabatic ionisation energy, in eV", "methods_and_checks": ["Single points in PySCF, in a triple-zeta basis with diffuse functions (quadruple zeta for CCSD(T)), on ωB97X-D3(BJ) structures, with a shared spin–orbit shift and, unless the value is vertical, zero-point energy. A member may never have been made. Each ion has the lowest form that any start reached. Other isomers weren't searched for, and may lie lower. The check that follows covers only the members that are marked as within it. On 23 measured adiabatic ionisation energies of transition metals' compounds (small oxides, carbonyls, Cp compounds and three monofluorides), ωB97M-V is off by a mean of 0.22 eV (2.9%), which passes the limit of 5% that was set beforehand, as do its trends."], "members": [{"member": "MoCpBr (X = Cp)", "ωB97M-V": 6.6, "PBE0-D3(BJ)": 6.46, "r²SCAN-D4": 6.42, "B2GP-PLYP-D3(BJ)": 6.54, "CCSD(T)": 6.58}, {"member": "MoClBr (X = Cl)", "ωB97M-V": 8.61, "PBE0-D3(BJ)": 8.53, "r²SCAN-D4": 8.41, "B2GP-PLYP-D3(BJ)": 8.43, "CCSD(T)": 8.52}, {"member": "MoBr2 (X = Br)", "ωB97M-V": 8.54, "PBE0-D3(BJ)": 8.42, "r²SCAN-D4": 8.3, "B2GP-PLYP-D3(BJ)": 8.31, "CCSD(T)": 8.42}], "agreement": {"margin": 0.05, "all methods": {"on_each_member's_sign": {"agree": 3, "disagree": 0}, "on_each_pair's_order": {"agree": 3, "disagree": 0}}, "PBE0-D3(BJ) against ωB97M-V": {"on_each_member's_sign": {"agree": 3, "disagree": 0}, "on_each_pair's_order": {"agree": 3, "disagree": 0}, "mean_difference": -0.113, "mean_absolute_difference_as_percent_of_the_mean_size": 1.4, "mean_absolute_difference_in_changes_between_members_as_percent_of_their_mean_size": 3.0}, "r²SCAN-D4 against ωB97M-V": {"on_each_member's_sign": {"agree": 3, "disagree": 0}, "on_each_pair's_order": {"agree": 3, "disagree": 0}, "mean_difference": -0.207, "mean_absolute_difference_as_percent_of_the_mean_size": 2.6, "mean_absolute_difference_in_changes_between_members_as_percent_of_their_mean_size": 3.0}, "B2GP-PLYP-D3(BJ) against ωB97M-V": {"on_each_member's_sign": {"agree": 3, "disagree": 0}, "on_each_pair's_order": {"agree": 3, "disagree": 0}, "mean_difference": -0.157, "mean_absolute_difference_as_percent_of_the_mean_size": 2.0, "mean_absolute_difference_in_changes_between_members_as_percent_of_their_mean_size": 8.5}, "CCSD(T) against ωB97M-V": {"on_each_member's_sign": {"agree": 3, "disagree": 0}, "on_each_pair's_order": {"agree": 3, "disagree": 0}, "mean_difference": -0.0767, "mean_absolute_difference_as_percent_of_the_mean_size": 1.0, "mean_absolute_difference_in_changes_between_members_as_percent_of_their_mean_size": 5.0}}}, {"quantity": "the adiabatic electron affinity, in eV", "methods_and_checks": ["Single points in PySCF, in a triple-zeta basis with diffuse functions (quadruple zeta for CCSD(T)), on ωB97X-D3(BJ) structures, with a shared spin–orbit shift and, unless the value is vertical, zero-point energy. A member may never have been made. Each ion has the lowest form that any start reached. Other isomers weren't searched for, and may lie lower. The check that follows covers only the members that are marked as within it. On 36 measured adiabatic electron affinities of transition metals' compounds (mostly oxides and carbonyls, with only two halides), ωB97M-V is off by a mean of 0.20 eV (9.8%), which passes the limit of 12% that was set beforehand, as do its trends."], "members": [{"member": "MoCpBr (X = Cp)", "ωB97M-V": 1.0, "PBE0-D3(BJ)": 0.81, "r²SCAN-D4": 0.81, "B2GP-PLYP-D3(BJ)": 1.06, "CCSD(T)": 1.09}, {"member": "MoClBr (X = Cl)", "ωB97M-V": 2.47, "PBE0-D3(BJ)": 2.49, "r²SCAN-D4": 2.44, "B2GP-PLYP-D3(BJ)": 2.46, "CCSD(T)": 2.57}, {"member": "MoBr2 (X = Br)", "ωB97M-V": 2.59, "PBE0-D3(BJ)": 2.59, "r²SCAN-D4": 2.54, "B2GP-PLYP-D3(BJ)": 2.56, "CCSD(T)": 2.68}], "agreement": {"margin": 0.05, "all methods": {"on_each_member's_sign": {"agree": 3, "disagree": 0}, "on_each_pair's_order": {"agree": 3, "disagree": 0}}, "PBE0-D3(BJ) against ωB97M-V": {"on_each_member's_sign": {"agree": 3, "disagree": 0}, "on_each_pair's_order": {"agree": 3, "disagree": 0}, "mean_difference": -0.0567, "mean_absolute_difference_as_percent_of_the_mean_size": 3.5, "mean_absolute_difference_in_changes_between_members_as_percent_of_their_mean_size": 13.2}, "r²SCAN-D4 against ωB97M-V": {"on_each_member's_sign": {"agree": 3, "disagree": 0}, "on_each_pair's_order": {"agree": 3, "disagree": 0}, "mean_difference": -0.09, "mean_absolute_difference_as_percent_of_the_mean_size": 4.5, "mean_absolute_difference_in_changes_between_members_as_percent_of_their_mean_size": 10.1}, "B2GP-PLYP-D3(BJ) against ωB97M-V": {"on_each_member's_sign": {"agree": 3, "disagree": 0}, "on_each_pair's_order": {"agree": 3, "disagree": 0}, "mean_difference": 0.00667, "mean_absolute_difference_as_percent_of_the_mean_size": 1.7, "mean_absolute_difference_in_changes_between_members_as_percent_of_their_mean_size": 5.7}, "CCSD(T) against ωB97M-V": {"on_each_member's_sign": {"agree": 3, "disagree": 0}, "on_each_pair's_order": {"agree": 3, "disagree": 0}, "mean_difference": 0.0933, "mean_absolute_difference_as_percent_of_the_mean_size": 4.6, "mean_absolute_difference_in_changes_between_members_as_percent_of_their_mean_size": 0.6}}}, {"quantity": "the peak of the total cross section for ionisation by electrons, in Å²", "methods_and_checks": ["The binary-encounter-Bethe (BEB) model, on PySCF's Hartree–Fock orbitals with its threshold moved to DFT's ionisation energy, or on G₀W₀'s levels from ωB97X-D3(BJ). Both have core potentials beyond Ne. On 1 measured peak cross section of a transition metal's compound, BEB on Hartree–Fock's levels is off by 0.30 Å² (2.0%), but that is too few to judge."], "members": [{"member": "MoCpBr (X = Cp)", "BEB on Hartree–Fock's levels": 19.7, "BEB on G₀W₀'s levels": 22.9}, {"member": "MoClBr (X = Cl)", "BEB on Hartree–Fock's levels": 11.9, "BEB on G₀W₀'s levels": 13.7}, {"member": "MoBr2 (X = Br)", "BEB on Hartree–Fock's levels": 12.8, "BEB on G₀W₀'s levels": 14.6}], "agreement": {"BEB on G₀W₀'s levels against BEB on Hartree–Fock's levels": {"on_each_member's_sign": {"agree": 3, "disagree": 0}, "on_each_pair's_order": {"agree": 3, "disagree": 0}, "mean_difference": 2.27, "mean_absolute_difference_as_percent_of_the_mean_size": 15.3, "mean_absolute_difference_in_changes_between_members_as_percent_of_their_mean_size": 17.9}}}, {"quantity": "the mean static electronic polarisability, in Å³", "methods_and_checks": ["ωB97M-V without its VV10 term, in PySCF, with all electrons in x2c-TZVPPall and diffuse functions. The polarisability is the electronic part alone, from the dipole in small static fields. The check that follows covers only the members that are marked as within it. On 16 measured polarisabilities (of hydrides, halides, three metallocenes and OsO4), ωB97M-V is off by a mean of 0.31 Å³ (3.6%), which passes the limit of 6% that was set beforehand, as do its trends."], "members": [{"member": "MoCpBr (X = Cp)", "ωB97M-V": 16.5}, {"member": "MoClBr (X = Cl)", "ωB97M-V": 11.9}, {"member": "MoBr2 (X = Br)", "ωB97M-V": 13.2}]}]}